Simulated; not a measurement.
{"material": "amorphous Al₅₂Hf₄₈ oxide", "nominal_atomic_percent": {"Al": 18.98, "Hf": 17.52, "O": 63.5}, "how_its_cells_were_made": "The learned potential PET-MAD-S 1.6 cooled 6 melts of about 100 atoms (starting temperature 4000 to 4400 K) at 88 to 97 K/ps, with its pressure corrected to DFT's, to 45% of their starting temperature, and then to 300 K in a few ps. VASP, in r²SCAN+rVV10 without spin, then relaxed each glass's atoms and volume at 0 K. Springs kept the hot anions from pairing. So fast a quench leaves more disorder than a real glass has, and the composition may really crystallise or unmix.", "cell": "Number 3 of 6. One cell's values scatter about the glass's.", "atoms_in_the_cell": {"Al": 18, "Hf": 17, "O": 61}, "structure": {"method": "A learned potential's quench, last relaxed in r²SCAN+rVV10 by our DFT code.", "cubic_cell_side_angstrom": 10.342, "positions_angstrom": {"Al": [[9.07, 7.93, 8.86], [2.0, 7.35, 4.24], [3.61, 7.41, 10.01], [10.04, 8.76, 4.95], [0.98, 5.39, 10.06], [4.68, 7.4, 5.22], [3.79, 5.92, 2.6], [1.22, 2.63, 8.47], [8.23, 9.78, 0.33], [8.81, 6.54, 1.03], [8.84, 2.19, 0.65], [6.11, 9.87, 4.95], [7.33, 8.15, 3.03], [3.15, 9.49, 5.95], [0.35, 1.1, 2.09], [7.26, 5.04, 3.29], [9.84, 10.16, 7.77], [4.92, 3.53, 3.68]], "Hf": [[3.19, 0.02, 9.61], [8.62, 4.59, 8.7], [5.83, 5.38, 0.26], [2.37, 4.54, 5.39], [0.8, 4.42, 2.52], [7.68, 7.27, 6.03], [1.17, 6.86, 7.48], [3.87, 1.74, 6.59], [6.11, 9.22, 8.03], [5.94, 0.68, 1.85], [9.51, 4.81, 5.28], [0.54, 1.62, 5.6], [6.02, 2.3, 9.26], [3.25, 2.7, 1.11], [2.71, 9.22, 2.45], [8.14, 2.2, 3.86], [4.92, 5.07, 7.48]], "O": [[4.69, 0.39, 5.42], [6.65, 3.54, 4.19], [2.11, 6.58, 9.34], [7.89, 5.37, 0.1], [9.95, 1.13, 3.68], [9.9, 10.16, 6.01], [7.51, 6.58, 2.21], [0.14, 1.43, 7.79], [4.61, 8.84, 9.37], [4.14, 3.42, 5.31], [8.4, 9.75, 8.77], [5.48, 5.03, 2.68], [6.49, 4.35, 8.71], [7.58, 2.28, 1.88], [2.53, 8.84, 0.39], [2.01, 2.84, 6.84], [0.7, 5.08, 6.59], [4.53, 1.23, 0.17], [8.88, 8.1, 0.28], [0.03, 5.8, 1.23], [4.8, 6.24, 9.08], [9.73, 7.37, 6.17], [3.59, 6.14, 4.49], [6.87, 0.63, 10.33], [2.08, 0.86, 1.92], [9.01, 4.22, 3.22], [5.67, 0.87, 7.88], [9.89, 6.29, 8.93], [5.78, 6.23, 6.09], [4.44, 6.64, 1.07], [9.06, 2.83, 5.61], [3.07, 5.63, 7.01], [0.95, 5.81, 4.18], [0.93, 8.76, 3.7], [6.02, 8.16, 4.24], [4.57, 9.68, 2.19], [8.51, 8.46, 4.23], [0.98, 3.34, 4.4], [4.93, 3.64, 0.3], [3.04, 4.21, 2.94], [8.18, 2.69, 9.46], [7.44, 7.52, 8.14], [3.01, 0.08, 7.65], [2.48, 7.13, 2.48], [0.29, 3.96, 9.12], [9.55, 0.53, 0.82], [2.05, 4.36, 0.76], [4.65, 2.18, 2.59], [0.3, 8.67, 8.3], [7.95, 5.94, 4.59], [2.24, 0.65, 5.35], [4.61, 8.5, 6.66], [4.51, 3.09, 7.96], [7.1, 9.31, 6.28], [0.01, 2.77, 1.51], [1.9, 8.03, 6.05], [7.27, 9.37, 1.8], [6.83, 0.67, 3.85], [8.31, 5.22, 6.89], [3.46, 8.61, 4.35], [2.24, 1.92, 9.71]]}}, "density": {"method": "The volume that VASP's r²SCAN+rVV10 gave after the learned potential's quench.", "known_error": "It was 4% from the measured density (root mean square) in 45 oxide glasses and dense films.", "g_per_cm3": 6.75}, "thermal_conductivity": {"method": "Calculated by the harmonic theory of Allen and Feldman, in r²SCAN+rVV10 without spin, by our plane-wave PAW DFT code. That relaxed the cell's atoms again at its volume, to 0.003 eV/Å, and found its force constants by perturbation theory, at 500 eV and Γ. They were interpolated to 4×4×4 wavevectors, with the long-ranged forces of the Born charges. A mode's diffusivity sums its couplings to the others by the heat flux, and we gave that sum's delta function a Gaussian's standard deviation of 1.4 meV, which is four spacings of the lower half of the modes. The modes have Bose–Einstein statistics, and the structure is frozen at every temperature. Anharmonicity, the long free paths of sound waves, any electrons' heat and a film's interfaces are left out.", "known_error": "It usually reads low, and it failed its check on films. For about 55 bulk oxide glasses at room temperature, it gave a median 0.8 of the measured value, and 0.65 to 1.1 for eight in ten. About a quarter of those were measured as diffusivities, which we multiplied by our own heat capacities. For 19 oxide and nitride films the median was 0.8 too, but that range was 0.5 to 1.6, and it predicted the changes between one laboratory's films no better than assuming none. In–Zn and In–Ga–Zn oxides read 0.45 to 0.75, and no oxide of Hf or Zr could be checked. Other temperatures are nearly unchecked, and the cold values can be much lower still, as Si₃N₄'s was at 100 K.", "at_300_k_w_per_m_k": 0.893, "along_x_y_and_z_at_300_k_w_per_m_k": [0.931, 0.896, 0.853], "by_temperature_w_per_m_k": {"100 K": 0.364, "150 K": 0.547, "200 K": 0.696, "250 K": 0.81, "300 K": 0.893, "400 K": 1.0, "500 K": 1.06, "600 K": 1.1}}, "dielectric_response": {"method": "Perturbation theory in r²SCAN+rVV10 by our DFT code, on a shifted 2×2×2 mesh, with the ions' part from the harmonic modes at Γ. One soft mode can dominate that part in a cell.", "known_error": "These weren't themselves checked against measurements. In 356 oxide cells both constants were a median 2% above those of a method in VASP, whose static constant erred by about 25% against measured oxides. That one was 1.6 to 1.8 times too high for five of nine films with much La or Zr, and only 0.4 to 0.6 of the four highest measured constants, those of Nb₂O₅, SrTa₂O₆, LaLuO₃ and a bismuth borate.", "electronic_dielectric_constant": 3.64, "static_dielectric_constant": 13.7, "mean_born_charges_e": {"Al": 2.94, "Hf": 4.69, "O": -2.18}}, "run_times": ["r²SCAN+rVV10 relaxation, perturbation theory with a field and Allen–Feldman sums in our DFT code (96 atoms): 495 s on 16 vCPUs (AMD EPYC)."]}